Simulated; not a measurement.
{"formula": "NaPrTiO4", "space_group": "P4/nmm", "property": "band gap under pressure", "method": {"name": "r²SCAN, from cells of slightly less and more volume with the shape and atoms relaxed, at 0 K", "program": "our DFT code", "known_error": "In our tests of r²SCAN on nine mostly stiff crystals without moments, the gap's dE/d ln V was on average 1.0 eV from the measured one and its dE/dP 7 meV per GPa, though a soft crystal's error per GPa can be many times that; none of those tests used our PAW files with 4f in the core."}, "notes": ["With 4f held in the core, the band edges are those of the other electrons, and the real crystal may have a 4f level between them.", "The remaining notes are on the crystal's structure and ground state.", "Pr is calculated as trivalent, with its 4f electrons held in the core, so their moment and levels are left out. Its PAW file is pslibrary's, regenerated with an added f projector that was set by agreement with VASP.", "Pr's filled 4f level can really lie above the anions' bands, and narrow the gap greatly.", "The gap in r²SCAN is usually too narrow, unless a real 4f level lies inside it."], "values": {"gap_slope_with_pressure_meV_per_GPa": 19.5, "gap_slope_with_log_volume_eV": -2.43, "least_direct_gap_slope_with_log_volume_eV": -3.37, "hydrostatic_bulk_modulus_GPa": 125}, "structure": {"origin_choice": 2, "cell": {"a": 3.734, "c": 13.087}, "sites": [["Na", "2c", 0.25, 0.25, 0.0826], ["Pr", "2c", 0.25, 0.25, 0.3903], ["Ti", "2c", 0.25, 0.25, 0.7749], ["O", "2c", 0.25, 0.25, 0.5715], ["O", "2c", 0.25, 0.25, 0.9081], ["O", "4f", 0.75, 0.25, 0.262]], "relaxed_in": "r²SCAN", "starting_structure": "a calculated one from the Materials Project"}, "ground_state": {"method": "r²SCAN", "program": "our DFT code", "energy_above_hull_meV_per_atom": 0, "band_gap_eV": 3.03, "magnetic_order_without_4f_moments": "none"}, "notes_on_the_results": {"notes": ["With 2% less and more volume (steps of 0.02 in ln V), and the shape and atoms relaxed, the pressure changes by +2.61 and −2.38 GPa, which is a bulk modulus of 125 GPa. Each 1% of volume changes a by 0.28% and c by 0.43%.", "The r²SCAN gap changes by +49 meV when squeezed and by −48 meV when stretched, so dE/d ln V is −2.43 eV and dE/dP is 19.5 meV per GPa.", "The least direct gap changes by +67 meV when squeezed and by −68 meV when stretched, so its dE/d ln V is −3.37 eV and its dE/dP is 27.0 meV per GPa."]}, "run_times": {"this_property": ["Our DFT code, r²SCAN relaxation in a fixed cell, 5 runs (14 atoms, 196 k-points): from 8 s (3 steps) to 17 s (6 steps) on 16 vCPUs (AMD EPYC), summing to 62 s.", "Our DFT code, r²SCAN single point with band energies, 3 runs (14 atoms, 50 k-points, bands at 25 k-points): 10 s each on 4 vCPUs (AMD EPYC), summing to 30 s.", "Together these used 19 vCPU-minutes."]}}